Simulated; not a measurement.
{"formula": "Ni3Al", "space_group": "Pm-3m", "property": "sound speeds, the Debye temperature, and rough estimates of the thermal conductivity", "method": {"name": "Christoffel's equation for sound, starting from the crystal as relaxed in vdW-DF2", "program": "VASP 6.6.1", "run_in": "vdW-DF2", "by_quantity": ["Debye temperature, longitudinal speed of sound, transverse speed of sound: vdW-DF2, from the elastic constants"], "in_general": "The elastic constants, from strained cells in the ground state's own method, give the speeds and the Debye temperature. Cahill's model gives the conductivity of a glass, and Slack's formula a rough one for the crystal, with no scattering calculated and the anharmonicity guessed from Poisson's ratio. In our test on 51 measured crystals, with r²SCAN's elastic constants, Slack's was typically off by a factor of 2.6, either way. The ground state's own program gives the stresses. Our own scripts fit the elastic constants to them, and apply the published formulas."}, "structure": {"cell": {"a": 3.644}, "sites": [["Ni", "3c", 0, 0.5, 0.5], ["Al", "1a", 0, 0, 0]], "relaxed_in": "vdW-DF2", "starting_structure": "a calculated one from the Materials Project"}, "values": {"longitudinal_sound_speed_of_a_polycrystal_in_km/s": 5.88, "shear_sound_speed_of_a_polycrystal_in_km/s": 3.12, "Debye_mean_of_the_sound_speeds_in_km/s": 3.43, "highest_sound_speed_in_any_direction_in_km/s": 6.36, "lowest_sound_speed_in_any_direction_in_km/s": 2.36, "acoustic_impedance_of_a_polycrystal_in_MRayl": 41.0, "Debye_temperature_from_the_elastic_constants_in_K": 445, "least_lattice_thermal_conductivity_at_300_K_by_Cahill's_model_in_W/(m_K)": 1.1, "lattice_thermal_conductivity_at_300_K_by_Slack's_formula_in_W/(m_K)": null}, "notes_on_the_results": {"notes": ["Sound, from the elastic constants by VASP's vdW-DF2: in a polycrystal 5.88 km/s lengthwise and 3.12 in shear, from a bulk modulus of 151 GPa, a shear modulus of 67.7 GPa and a density of 6.97 g/cm³. Its acoustic impedance is 41.0 MRayl.", "The three waves' speeds in km/s are 5.39, 3.75 and 3.75 along a. Over all directions they range from 2.36 to 6.36.", "Debye temperature: 445 K, from a mean speed of 3.43 km/s, which is over the single crystal's directions and weights the slowest waves most.", "Cahill's model gives 1.10 W/(m K) at 300 K for the conductivity that its lattice would have as a glass, which is roughly the least that it could have.", "In vdW-DF2 it is a metal, whose electrons carry and scatter heat, so Slack's estimate is left out."]}, "run_times": {"this_calculation": ["The learned potential PET-OMat, finite-difference Hessian to precondition DFT's relaxation, 3 runs (4 atoms): 1 s each on 4 vCPUs (AMD EPYC), summing to 3 s.", "VASP, vdW-DF2 relaxation in a fixed cell for the elastic constants, 3 runs (4 atoms, 20×20×20 k-mesh, spin-polarised, 1 step): 1.8 to 14 min each on 16 vCPUs, summing to 27 min.", "Together these used 7.3 vCPU-hours."]}}